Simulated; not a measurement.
{"formula": "Pb7Sb8S19", "space_group": "C2/c", "property": "electric field gradients and quadrupole couplings", "method": {"name": "r²SCAN+rVV10", "program": "dft", "known_error": "In our tests on 74 crystals, 83 quadrupole couplings of various elements lay typically 10% from the measured ones, and within 25% four times in five, though small ones can be far off."}, "notes": ["The gradients are for atoms at rest. Vzz is the tensor's principal value of largest size. A coupling is the size of eQVzz/h, for the isotope's tabulated quadrupole moment Q (Stone, IAEA, INDC(NDS)-0833, 2021). A site's number counts its element's sites in the structure's order.", "Spin–orbit coupling is left out, which can move the gradients at and beside Pb and Sb. In our tests it moved some heavy elements' by next to nothing, and Bi's in Bi₂Se₃ by over half.", "We haven't compared a gradient at Pb1, Pb2, Pb3 and Pb4 with measurement, so the known error doesn't cover it."], "caution": "Some of these results are doubtful; see the notes after them.", "structure": {"cell": {"a": 13.588, "b": 11.926, "c": 21.462, "beta": 91.03}, "sites": [["Pb", "4e", 0, 0.0007, 0.25], ["Pb", "8f", 0.0831, 0.3274, 0.871], ["Pb", "8f", 0.1459, 0.272, 0.0732], ["Pb", "8f", 0.1948, 0.4328, 0.6889], ["Sb", "8f", 0.0906, 0.3147, 0.3231], ["Sb", "8f", 0.1177, 0.0164, 0.9482], ["Sb", "8f", 0.1241, 0.4013, 0.5005], ["Sb", "8f", 0.1473, 0.1158, 0.6044], ["S", "4e", 0, 0.4432, 0.25], ["S", "8f", -0.0003, 0.2281, 0.9746], ["S", "8f", 0.0431, 0.4939, 0.0825], ["S", "8f", 0.0388, 0.0504, 0.1185], ["S", "8f", 0.0834, 0.2254, 0.6904], ["S", "8f", 0.1465, 0.1813, 0.2467], ["S", "8f", 0.1799, 0.1133, 0.8577], ["S", "8f", 0.2182, 0.4611, 0.3202], ["S", "8f", 0.2282, 0.159, 0.4268], ["S", "8f", 0.2253, 0.397, 0.9776]], "relaxed_in": "r²SCAN+rVV10", "starting_structure": "a measured one from the Crystallography Open Database"}, "values": {"sites": {"Pb1": {"Vzz_1e21_V_per_m2": 15.5, "asymmetry": 0.49}, "Pb2": {"Vzz_1e21_V_per_m2": -11.0, "asymmetry": 0.11}, "Pb3": {"Vzz_1e21_V_per_m2": -15.1, "asymmetry": 0.18}, "Pb4": {"Vzz_1e21_V_per_m2": -5.43, "asymmetry": 0.77}, "Sb1": {"Vzz_1e21_V_per_m2": -26.2, "asymmetry": 0.47, "Vzz_axis": "at 47° to its shortest bond (to S)", "isotope": "121Sb", "quadrupole_coupling_size_MHz": 344, "highest_NQR_line_MHz": 99.3}, "Sb2": {"Vzz_1e21_V_per_m2": -24.6, "asymmetry": 0.08, "Vzz_axis": "at 16° to its shortest bond (to S)", "isotope": "121Sb", "quadrupole_coupling_size_MHz": 323, "highest_NQR_line_MHz": 96.7}, "Sb3": {"Vzz_1e21_V_per_m2": -23.1, "asymmetry": 0.08, "Vzz_axis": "at 18° to its shortest bond (to S)", "isotope": "121Sb", "quadrupole_coupling_size_MHz": 304, "highest_NQR_line_MHz": 90.9}, "Sb4": {"Vzz_1e21_V_per_m2": -24.2, "asymmetry": 0.29, "Vzz_axis": "at 34° to its shortest bond (to S)", "isotope": "121Sb", "quadrupole_coupling_size_MHz": 317, "highest_NQR_line_MHz": 93.7}, "S1": {"Vzz_1e21_V_per_m2": -13.0, "asymmetry": 0.52, "isotope": "33S", "quadrupole_coupling_size_MHz": 21.8, "highest_NQR_line_MHz": 11.4}, "S2": {"Vzz_1e21_V_per_m2": 6.33, "asymmetry": 0.65, "isotope": "33S", "quadrupole_coupling_size_MHz": 10.6, "highest_NQR_line_MHz": 5.67}, "S3": {"Vzz_1e21_V_per_m2": 9.81, "asymmetry": 0.09, "isotope": "33S", "quadrupole_coupling_size_MHz": 16.5, "highest_NQR_line_MHz": 8.24}, "S4": {"Vzz_1e21_V_per_m2": 9.19, "asymmetry": 0.97, "isotope": "33S", "quadrupole_coupling_size_MHz": 15.4, "highest_NQR_line_MHz": 8.83}, "S5": {"Vzz_1e21_V_per_m2": 10.9, "asymmetry": 0.24, "isotope": "33S", "quadrupole_coupling_size_MHz": 18.3, "highest_NQR_line_MHz": 9.24}, "S6": {"Vzz_1e21_V_per_m2": 10.6, "asymmetry": 0.27, "isotope": "33S", "quadrupole_coupling_size_MHz": 17.8, "highest_NQR_line_MHz": 8.98}, "S7": {"Vzz_1e21_V_per_m2": 10.1, "asymmetry": 0.65, "isotope": "33S", "quadrupole_coupling_size_MHz": 17.0, "highest_NQR_line_MHz": 9.08}, "S8": {"Vzz_1e21_V_per_m2": -13.1, "asymmetry": 0.6, "isotope": "33S", "quadrupole_coupling_size_MHz": 22.0, "highest_NQR_line_MHz": 11.7}, "S9": {"Vzz_1e21_V_per_m2": -9.71, "asymmetry": 0.36, "isotope": "33S", "quadrupole_coupling_size_MHz": 16.3, "highest_NQR_line_MHz": 8.32}, "S10": {"Vzz_1e21_V_per_m2": 4.04, "asymmetry": 0.98, "isotope": "33S", "quadrupole_coupling_size_MHz": 6.78, "highest_NQR_line_MHz": 3.9}}}, "ground_state": {"method": "r²SCAN+rVV10", "program": "dft", "energy_above_hull_meV_per_atom": 9, "magnetic_order": "none"}, "notes_on_the_results": {"notes": ["By Löwdin's projections, Sb1's p orbital along the axis of Vzz holds 1.01 electrons, and the two across it 0.74 each on average; Sb2's p orbital along the axis of Vzz holds 0.90 electrons, and the two across it 0.75 each on average; Sb4's p orbital along the axis of Vzz holds 0.95 electrons, and the two across it 0.75 each on average. These counts move charge from anions to cations, so they compare only between sites with like neighbours, and to about 0.03 electron. In our tests such counts followed large changes of a gradient, but not always those of about 10%.", "Where the asymmetry is near 1, Vzz's sign and axis say little.", "The remaining notes are on the crystal's structure and ground state.", "Spin–orbit coupling narrows the gap in r²SCAN+rVV10 little, if at all. In our tests on such compounds of Pb, Bi or Po, that gap was typically 20 to 30% narrower than HSE06's, which may itself be too wide."]}, "run_times": {"this_property": ["r²SCAN+rVV10 single point with electric field gradients (68 atoms, 30 k-points): 85 s on 16 vCPUs (Intel Xeon).", "r²SCAN+rVV10 single point (68 atoms, 30 k-points): 4.0 min on 16 vCPUs (Intel Xeon).", "Together these used 87 vCPU-minutes."]}}